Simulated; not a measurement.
{"formula": "RbO3", "space_group": "P2_1/c", "property": "relaxed structure and formation energy", "method": {"name": "r²SCAN", "program": "dft", "known_error": "On oxides and halides in our tests, it missed measured formation enthalpies by 0.07 eV per atom and volumes by 1% on average. Its competing phases and elements may have used one too. Put on one zero, their energies agreed within 0.13 meV per atom in nine of ten, but about one magnetic run in fifty ended in another state."}, "notes": ["The hull is built from a list of measured and predicted phases of these elements, in the same method. Most of those were relaxed by a learned potential and then loosely by DFT, which in a few left the potential's cell as it was.", "A label such as O1 counts that element's sites, in the structure's order.", "The formation energy is relative to bcc Rb and O₂ molecules.", "Our list of phases has no other structure of this formula, so none was compared.", "r²SCAN can choose the wrong magnetic order, or give one to a crystal that really has none."], "caution": "Some of these results are doubtful; see the notes after them.", "structure": {"cell": {"a": 6.426, "b": 5.964, "c": 8.756, "beta": 122.49}, "sites": [["Rb", "4e", 0.2267, 0.2443, 0.0851], ["O", "4e", 0.0955, 0.5627, 0.7901], ["O", "4e", 0.2828, 0.7057, 0.8885], ["O", "4e", 0.3201, 0.7493, 0.5525]], "relaxed_in": "r²SCAN", "before_relaxation": {"source": "a calculated one from the Materials Project", "space_group": "P2_1/c", "cell": {"a": 6.656, "b": 6.176, "c": 9.018, "beta": 123.88}, "sites": [["Rb", "4e", 0.2235, 0.2433, 0.0854], ["O", "4e", 0.1073, 0.5626, 0.7973], ["O", "4e", 0.2905, 0.7058, 0.9001], ["O", "4e", 0.3148, 0.7429, 0.5574]]}}, "values": {"formation_energy_eV_per_atom": -0.667, "energy_above_hull_meV_per_atom": 42, "cohesive_energy_eV_per_atom": 2.98, "band_gap_eV": 1.65, "gap_is_direct": false, "least_direct_gap_eV": 1.69, "density_g_per_cm3": 3.13, "volume_Å3_per_atom": 17.69, "magnetic_order": "antiferromagnetic", "kind_of_order_is_decided_in_this_method": true, "net_moment_μB_per_formula_unit": 0.0, "dimensions_of_bonding": 3, "is_polar": false, "nearest_neighbours_Å": {"O–O": 1.34, "Rb–O": 2.94}, "neighbours": {"Rb": "9 O at 2.94 to 3.12 Å [2 more O at 3.37 to 3.42 Å]", "O1": "1 O at 1.34 Å and 4 Rb (1 at 2.94, 2 at 2.99 and 1 at 3.04 Å)", "O2": "2 O at 1.34 and 1.35 Å (113° apart) and 1 Rb at 3.05 Å", "O3": "1 O at 1.35 Å and 4 Rb at 2.94 to 3.12 Å"}, "shortest_distances_of_other_pairs_Å": {"Rb–Rb": 3.81}, "lowest_mixture_of_other_formulas": [{"formula": "RbO2", "space_group": "Immm", "share_of_atoms": 0.75, "formation_energy_eV_per_atom": -0.936, "structure_is_by_analogy": true}, {"formula": "O2", "space_group": "C2/m", "share_of_atoms": 0.25, "formation_energy_eV_per_atom": -0.028, "structure_is_from": "the Materials Project"}], "energy_above_that_mixture_meV_per_atom": 42}, "notes_on_the_results": {"notes": ["DFT reaches this structure both by itself and after a learned potential has taken the relaxation's first steps. No distortion of lower symmetry was looked for, except any that an order of spins or orbitals brings, so the crystal may be unstable against one.", "The band gap is indirect, from a point near k = (0.21, 0, −0.1) to a point near k = (0.15, 0.47, 0.27). The least direct gap lies at the zone-boundary point k = (0.5, 0, 0). Here k is in the reciprocal axes of the conventional cell.", "Where a spin is spread over several atoms, as here, the gap in r²SCAN was typically about half of HSE06's in our tests."]}, "run_times": {"relaxation_and_ground_state": ["r²SCAN single point, 12 runs (16 atoms): from 7 s (36 k-points, light settings) to 17 s (36 k-points, spin-polarised, light settings) on 4 vCPUs (AMD EPYC), summing to 2.5 min.", "r²SCAN single point, 8 runs (spin-polarised): from 5 s (32 atoms, 18 k-points, light settings) to 19 s (16 atoms, 150 k-points) on 16 vCPUs (AMD EPYC), summing to 72 s.", "r²SCAN relaxation, 2 runs (16 atoms, spin-polarised): 8 s (24 k-points, 6 steps) and 13 s (36 k-points, 8 steps) on 16 vCPUs (AMD EPYC).", "r²SCAN single point with band energies, 2 runs (16 atoms, 150 k-points, spin-polarised): 25 s (bands at 32 k-points) and 40 s (bands at 100 k-points) on 16 vCPUs (AMD EPYC).", "Together these used 52 vCPU-minutes."]}}